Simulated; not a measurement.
{"formula": "In5S8", "space_group": "F-43m", "property": "magnetic ground state among collinear orders", "method": {"name": "r²SCAN", "program": "dft", "known_error": "On metals with no moment on V to Ni or in an f shell in our tests, it told rightly whether a magnet has a net moment or is an antiferromagnet in 4 of 7, gave moments to 7 of 18 that have no magnetic order, and made weak magnets' moments several times too large. Its competing phases and elements may have used one too. Put on one zero, their energies agreed within 0.13 meV per atom in nine of ten, but about one magnetic run in fifty ended in another state."}, "notes": ["The moments are spins alone, and a site's is that within a sphere whose radius is about 0.4 of its atom's shortest bond.", "A label such as S2 counts that element's sites, in the structure's order."], "caution": "Some of these results are doubtful; see the notes after them.", "structure": {"cell": {"a": 10.748}, "sites": [["In", "4a", 0, 0, 0], ["In", "16e", 0.3821, 0.3821, 0.3821], ["S", "16e", 0.1341, 0.1341, 0.1341], ["S", "16e", 0.6221, 0.6221, 0.6221]], "relaxed_in": "r²SCAN", "starting_structure": "a calculated one from the Alexandria database"}, "values": {"magnetic_order": "ferromagnetic", "kind_of_order_is_decided_in_this_method": true, "net_moment_μB_per_formula_unit": 1.0, "magnetisation_T": 0.038, "site_moments_μB": {"S2": 0.18}, "spin_polarisation_at_fermi_level_percent": -96, "whole_band_gap_of_the_insulating_spin_eV": 1.31, "list_of_orders": [{"order": "parallel spins", "energy_meV_per_magnetic_atom": 0}, {"order": "no moments", "energy_meV_per_magnetic_atom": 10.9}]}, "ground_state": {"method": "r²SCAN", "program": "dft", "energy_above_hull_meV_per_atom": 94}, "notes_on_the_results": {"notes": ["By their coarse meshes of k-points, the list's energies can be several meV off.", "The polarisation is averaged over about 0.1 eV, and is negative since it favours the minority spin.", "DFT often gives a metal weak moments that the real one lacks, so this one's may not be real.", "This is the lowest state found from six collinear starts. The list's distances and energies, per magnetic atom, are from rougher runs with fewer k-points, on the structure relaxed from parallel spins. With the two compared states relaxed and with the full k-points, the best other state lies 10.1 meV per magnetic atom higher. The atoms that count as magnetic here are half of the S.", "It is a half-metal, with its gap in the majority spin."]}}